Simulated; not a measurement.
{"formula": "LaPd2Ga3", "space_group": "P6/mmm", "property": "surface energy and work function", "of": {"face": "(0 0 0 1)", "terminations": ["3 Ga, with LaPd2 at 2.15 Å beneath it as cut", "LaPd2, with 3 Ga at 2.15 Å beneath it as cut"]}, "method": {"name": "r²SCAN on a slab", "program": "dft", "known_error": "In our r²SCAN tests, work functions were 0.2 eV too low on average and up to 0.7 (37 faces of 16 crystals), and five elements' mean surface energies within 21% of measurement; compounds' are untested."}, "notes": ["The surface stress is rough: in our test on one face of a metal, it went from 0.8 to 1.9 N/m with the mesh and the thickness.", "The cut breaks 23.5 La–Ga (3.47 Å) and 23.5 Pd–Ga (2.66 Å) bonds per nm², for the two new faces together.", "The slab's two sides differ, so its energy and stress are their means, and any pair of numbers is in the order of the terminations.", "The slab is bare and stoichiometric. A learned potential (PET-OMat) chose its cut and starting positions, from which r²SCAN relaxed it, with its middle held. A reconstruction may have been missed, and no other thickness was tried."], "values": {"mean_surface_energy_J_per_m2": 1.51, "work_function_eV": [4.91, 3.46], "mean_tensile_surface_stress_averaged_over_directions_N_per_m": 1.9, "outer_atoms_move_out_from_slab_middle_A": [{"Ga": 0.05}, {"La": 0.08, "Pd": -0.11}]}, "structure": {"cell": {"a": 5.434, "c": 4.301}, "sites": [["La", "1a", 0, 0, 0], ["Pd", "2c", "1/3", "2/3", 0], ["Ga", "3g", 0.5, 0, 0.5]], "relaxed_in": "r²SCAN", "starting_structure": "a measured one from the Crystallography Open Database", "slab": {"atoms": 24, "thickness_A": 17.2, "surface_cell": {"a": 5.43, "b": 5.43, "gamma": 120.0}}}, "ground_state": {"method": "r²SCAN", "program": "dft", "energy_above_hull_meV_per_atom": 20, "magnetic_order": "none"}, "notes_on_the_results": {"notes": ["Another cut of this face gives 1.48 J/m²."]}, "run_times": {"this_property": ["The learned potential PET-OMat, first guess at the structure, which DFT may not use (6 atoms): 9 s on 4 vCPUs (AMD EPYC).", "The learned potential PET-OMat, screening and relaxations of candidate slabs, 3 runs (at most 112 atoms): from 31 s (1 face) to 2.2 min (12 faces) on 16 vCPUs (Intel Xeon), summing to 3.4 min.", "r²SCAN relaxation in a fixed cell, 6 runs (cell with vacuum): from 24 s (24 atoms, 49 k-points, 5 steps) to 4.7 min (60 atoms, 24 k-points, 5 steps) on 16 vCPUs (AMD EPYC), summing to 13 min.", "r²SCAN single point, 8 runs: from 19 s (24 atoms, 100 k-points, cell with vacuum) to 6.5 min (60 atoms, 48 k-points, cell with vacuum) on 16 vCPUs (AMD EPYC), summing to 16 min.", "r²SCAN single point, 3 runs (6 atoms): from 19 s (1,600 k-points) to 55 s (2,100 k-points) on 4 vCPUs (AMD EPYC), summing to 2.1 min.", "Together these used 8.8 vCPU-hours.", "These runs were for 6 cuts of its faces together."]}}